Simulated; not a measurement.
{"material": "amorphous Ge₂₁Te₅₀Se₂₉", "nominal_atomic_percent": {"Ge": 21.0, "Se": 29.0, "Te": 50.0}, "how_its_cells_were_made": "A learned potential (a NEP) cooled 6 melts of about 100 atoms (starting temperature 1200 K) at 0.7 K/ps, under 0.3 GPa, and another, PET-MAD, annealed them. VASP, in r²SCAN+rVV10 without spin, then relaxed each glass's atoms and volume at 0 K. The melts were cooled under a load, which was chosen to bring six trial glasses near their measured densities. So fast a quench leaves more disorder than a real glass has, and the composition may really crystallise or unmix.", "cell": "Number 1 of 6. One cell's values scatter about the glass's.", "atoms_in_the_cell": {"Ge": 21, "Se": 29, "Te": 50}, "structure": {"method": "A learned potential's quench, last relaxed in r²SCAN+rVV10 by our DFT code.", "cubic_cell_side_angstrom": 14.957, "positions_angstrom": {"Ge": [[9.11, 8.09, 9.29], [2.17, 1.38, 4.76], [7.65, 14.15, 3.6], [3.75, 13.39, 3.6], [11.42, 3.36, 5.2], [9.71, 4.36, 2.59], [7.27, 3.55, 13.88], [13.65, 7.6, 13.28], [0.53, 14.53, 12.08], [2.18, 7.27, 11.81], [5.07, 6.51, 14.2], [8.78, 0.32, 12.79], [12.23, 0.01, 13.68], [9.49, 12.91, 0.46], [6.43, 3.53, 8.49], [6.33, 8.23, 1.55], [9.71, 0.08, 6.44], [0.14, 4.1, 5.92], [8.47, 0.35, 8.65], [14.72, 4.54, 11.68], [7.91, 5.78, 10.98]], "Se": [[10.48, 1.61, 13.81], [3.83, 2.87, 5.56], [7.28, 7.29, 14.54], [11.17, 12.82, 13.67], [14.86, 1.78, 5.42], [11.67, 1.46, 6.6], [2.52, 14.13, 5.55], [2.14, 4.92, 11.68], [4.41, 7.85, 12.35], [12.48, 9.61, 13.77], [5.85, 4.73, 10.49], [1.35, 1.14, 13.67], [9.68, 14.45, 2.29], [13.22, 0.04, 11.5], [9.92, 6.67, 1.89], [7.61, 13.73, 14.2], [8.44, 8.81, 7.14], [8.97, 4.91, 12.91], [4.95, 4.17, 13.85], [12.86, 4.88, 6.37], [8.09, 1.07, 5.02], [0.99, 8.18, 13.66], [11.8, 3.14, 2.84], [4.78, 1.86, 8.46], [7.53, 8.18, 11.09], [6.98, 1.76, 12.26], [13.71, 0.26, 0.49], [8.66, 2.74, 8.61], [9.54, 5.76, 9.25]], "Te": [[5.45, 0.13, 2.55], [7.65, 3.11, 1.48], [3.04, 7.59, 5.91], [14.0, 10.97, 11.16], [11.19, 9.39, 10.18], [5.31, 10.35, 8.64], [3.37, 11.34, 10.44], [5.99, 10.85, 1.38], [7.88, 12.01, 5.13], [0.97, 12.06, 12.88], [14.82, 8.22, 1.87], [4.26, 6.81, 8.28], [10.66, 12.84, 5.18], [3.38, 10.51, 0.52], [10.47, 7.65, 6.13], [2.37, 1.56, 2.15], [1.76, 13.56, 1.81], [9.09, 4.54, 5.13], [13.31, 6.58, 10.95], [12.83, 12.69, 1.48], [0.3, 11.38, 8.7], [3.95, 7.13, 1.5], [9.78, 14.15, 10.63], [13.53, 7.21, 4.11], [6.02, 14.51, 8.91], [14.44, 2.87, 9.71], [8.12, 7.62, 3.41], [6.06, 5.28, 6.61], [14.19, 11.19, 4.84], [14.24, 13.68, 3.67], [10.14, 9.03, 12.79], [3.65, 4.11, 3.32], [1.3, 4.38, 8.25], [11.73, 10.51, 3.14], [1.52, 10.35, 2.83], [3.79, 13.35, 14.17], [7.47, 11.75, 9.66], [14.25, 3.7, 14.13], [1.87, 8.43, 9.52], [4.71, 11.64, 5.42], [10.92, 11.59, 7.81], [12.85, 5.9, 0.13], [9.36, 10.48, 1.29], [0.87, 5.47, 3.77], [0.06, 14.07, 8.25], [12.49, 9.48, 7.09], [5.47, 12.18, 12.1], [3.75, 0.96, 12.73], [5.05, 9.0, 4.7], [2.11, 14.9, 10.02]]}}, "density": {"method": "The volume that VASP's r²SCAN+rVV10 gave after the learned potential's quench.", "known_error": "It was about 4% under the measured density in 32 chalcogenide glasses and films.", "g_per_cm3": 5.06}, "thermal_conductivity": {"method": "Calculated by the harmonic theory of Allen and Feldman, in r²SCAN+rVV10 without spin, by our plane-wave PAW DFT code. That relaxed the cell's atoms again at its volume, to 0.003 eV/Å, and found its force constants by perturbation theory, at 300 eV and Γ. They were interpolated to 4×4×4 wavevectors. The long-ranged forces of the Born charges are left out in this cell, where the filled and empty levels at that k-point, which may be a defect's, lie within 0.5 eV, and the levels there are smeared by 0.05 eV. A mode's diffusivity sums its couplings to the others by the heat flux, and we gave that sum's delta function a Gaussian's standard deviation of 0.31 meV, which is four spacings of the lower half of the modes. The modes have Bose–Einstein statistics, and the structure is frozen at every temperature. Anharmonicity, the long free paths of sound waves, any electrons' heat and a film's interfaces are left out.", "known_error": "It usually reads low, and it failed its check on changes. For about 35 chalcogenide glasses and films at room temperature, it gave a median of about 0.75 of the measured value, and 0.6 to 1.15 for eight in ten. Most bulk selenides read about 0.7, as did Ge₂Sb₂Te₅, the best-measured film, while one laboratory's films and two Te-rich glasses mostly read high. It followed the changes among bulk Ge–Ga–Se glasses, but among like tellurides it did worse than assuming none. Other temperatures are unchecked, and many such glasses soften or crystallise below 600 K.", "at_300_k_w_per_m_k": 0.136, "along_x_y_and_z_at_300_k_w_per_m_k": [0.147, 0.131, 0.13], "by_temperature_w_per_m_k": {"100 K": 0.128, "150 K": 0.133, "200 K": 0.135, "250 K": 0.136, "300 K": 0.136, "400 K": 0.137, "500 K": 0.137, "600 K": 0.137}}, "run_times": ["r²SCAN+rVV10 relaxation, perturbation theory and Allen–Feldman sums in our DFT code (100 atoms): 3,069 s on 16 vCPUs (AMD EPYC)."]}